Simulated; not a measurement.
{"formula": "Er2Mo3Si4", "space_group": "P2_1/c", "property": "relaxed structure and formation energy", "method": {"name": "r²SCAN", "program": "our DFT code", "known_error": "On compounds of trivalent lanthanides with 4f in the core in our tests, it missed measured volumes by 1.5% and five formation enthalpies by 0.1 eV per atom on average. Its competing phases and elements may have used one too. Put on one zero, their energies agreed within 0.13 meV per atom in nine of ten, but about one magnetic run in fifty ended in another state."}, "notes": ["A learned potential took the relaxation's first steps, and DFT finished it. No distortion of lower symmetry was looked for, except any that an order of spins or orbitals brings, so the crystal may be unstable against one.", "The hull is built from a list of measured and predicted phases of these elements, in the same method. Most of those were relaxed by a learned potential and then loosely by DFT, which in a few left the potential's cell as it was.", "The states at the Fermi level are averaged over about 0.1 eV.", "A label such as Mo1 counts that element's sites, in the structure's order.", "A real form can lie above another if it is made at high pressure or temperature. DFT can also misrank two forms, as r²SCAN puts rutile above anatase, and hcp Co above bcc.", "Er is calculated as trivalent, with its 4f electrons held in the core, so their moment and levels are left out. Its PAW file is pslibrary's, regenerated with an added f projector that was set by agreement with VASP.", "Holding 4f in the core leaves false steps in formation energy from one lanthanide to the next. The energy above the hull mostly cancels these steps. A frozen 4f shell overstates the lanthanides' contraction. In our r²SCAN tests against measured cells, insulators' volumes were typically 2% too large with Pr or Nd and 1 to 2% too small with Dy to Tm, against 0.5% too large with Y, La or Lu."], "values": {"formation_energy_eV_per_atom": -0.718, "energy_above_hull_meV_per_atom": 6, "band_gap_eV": 0.0, "states_at_fermi_level_per_eV_per_atom": 0.31, "unenhanced_sommerfeld_coefficient_mJ_per_K2_per_mol_of_atoms": 0.72, "density_g_per_cm3": 8.23, "volume_Å3_per_atom": 16.47, "magnetic_order_without_4f_moments": "none", "dimensions_of_bonding": 3, "is_polar": false, "nearest_neighbours_Å": {"Si–Si": 2.5, "Mo–Si": 2.52, "Er–Si": 2.78}, "neighbours": {"Er": "7 Si at 2.78 to 3.02 Å, 4 Mo (1 at 3.21, 2 at 3.22 and 1 at 3.26 Å) and 3 Er (1 at 3.40 and 2 at 3.52 Å)", "Mo1": "6 Si (2 at 2.64, 2 at 2.67 and 2 at 2.68 Å), 4 Mo (2 at 2.96 and 2 at 3.04 Å) and 4 Er (2 at 3.21 and 2 at 3.22 Å)", "Mo2": "6 Si at 2.52 to 2.62 Å, 2 Mo at 2.96 and 3.04 Å and 2 Er at 3.22 and 3.26 Å", "Si1": "1 Si at 2.50 Å, 5 Mo at 2.52 to 2.68 Å and 3 Er (1 at 2.80, 1 at 2.83 and 1 at 2.86 Å)", "Si2": "1 Si at 2.53 Å, 4 Mo at 2.54 to 2.67 Å and 4 Er at 2.78 to 3.02 Å"}, "lowest_mixture_of_other_formulas": [{"formula": "Mo5Si3", "space_group": "I4/mcm", "share_of_atoms": 0.508, "formation_energy_eV_per_atom": -0.399, "structure_is_from": "the Materials Project"}, {"formula": "ErSi", "space_group": "Pnma", "share_of_atoms": 0.444, "formation_energy_eV_per_atom": -0.902, "structure_is_from": "the Materials Project"}, {"formula": "MoSi2", "space_group": "I4/mmm", "share_of_atoms": 0.048, "formation_energy_eV_per_atom": -0.471, "structure_is_from": "the Materials Project"}], "energy_above_that_mixture_meV_per_atom": -92}, "structure": {"cell": {"a": 6.812, "b": 6.874, "c": 6.691, "beta": 108.86}, "sites": [["Er", "4e", 0.3086, 0.1703, 0.4377], ["Mo", "2a", 0, 0, 0], ["Mo", "4e", 0.2511, 0.6631, 0.2515], ["Si", "4e", 0.0043, 0.6311, 0.8722], ["Si", "4e", 0.4109, 0.544, 0.6327]], "relaxed_in": "r²SCAN", "before_relaxation": {"source": "a calculated one from the Materials Project", "space_group": "P2_1/c", "cell": {"a": 6.812, "b": 6.876, "c": 6.692, "beta": 108.81}, "sites": [["Er", "4e", 0.3084, 0.1704, 0.4374], ["Mo", "2a", 0, 0, 0], ["Mo", "4e", 0.2512, 0.6627, 0.2517], ["Si", "4e", 0.0045, 0.631, 0.8725], ["Si", "4e", 0.4107, 0.5441, 0.6327]]}}, "notes_on_the_results": {"notes": ["The formation energy is relative to hcp Er (taken without spin, though weak 5d moments would lower it by about 20 meV per atom), bcc Mo and diamond Si.", "The crystal lies 6 meV per atom above another structure of this formula, one built by analogy with a form of Lu₂Mo₃Si₄, in space group Pnma. That structure has a formation energy of −0.724 eV per atom and 16.5 Å³ per atom, and is listed with 36 atoms in its primitive cell. On its own mesh of k-points, that structure's gap is zero in r²SCAN.", "The relaxed crystal is itself among the listed phases, one from the Materials Project, and the Materials Project or the COD lists a sample in its space group.", "No lower state came from starting with parallel or opposed spins."]}, "run_times": {"relaxation_and_ground_state": ["The learned potential PET-OMat, first guess at the structure, which DFT may not use (18 atoms): 9 s on 4 vCPUs (Intel Xeon).", "Our DFT code, r²SCAN single point (18 atoms, 36 k-points, spin-polarised): 25 s on 4 vCPUs (AMD EPYC).", "Our DFT code, r²SCAN single point, 13 runs: from 7 s (18 atoms, 120 k-points, light settings) to 53 s (36 atoms, 75 k-points, spin-polarised, light settings) on 16 vCPUs (AMD EPYC), summing to 4.3 min.", "Our DFT code, r²SCAN relaxation (18 atoms, 150 k-points, 5 steps): 22 s on 16 vCPUs (AMD EPYC).", "Our DFT code, r²SCAN single point with band energies (18 atoms, 150 k-points, bands at 240 k-points): 33 s on 16 vCPUs (AMD EPYC).", "Together these used 86 vCPU-minutes."]}}